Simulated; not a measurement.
{"what": "Decomposition of SiI3N(CH3)2 in the gas", "formula": "SiC2H6NI3", "about": "The first step by which one uncharged molecule falls into two, in the gas, which competes with atomic layer deposition. Routes of several steps, chains of radicals, reactions between molecules and those on surfaces weren't searched, and any of them can be far faster. The molecule is a precursor, a co-reactant or a possible by-product of a cycle that deposits a conductor, and may never have been made. Formulas show which atoms are joined, and no multiple bonds.", "method": {"program": "The DFT code, in Gaussian basis sets, with all electrons and scalar relativity (X2C), but for the values that are marked as in plane waves.", "search": "The learned potential OrbMol-v2 searched each species' shapes, conformers and spins. It also ranked the breaking of every bond outside a ring, and the usual eliminations, in which an atom or group moves through a ring of up to six to another that then leaves. It sought the saddles of up to six with low products. DFT followed the loss of each ligand from a metal, and what the potential found likeliest of the rest. Retro-ene steps, those that break two bonds of a ring, and most within one alkyl group weren't searched.", "structures": "The lowest few forms of each low spin, and the saddles, were relaxed in PBE0-D3(BJ), which also gave the harmonic vibrations. That used x2c-TZVPPall on C and H, and the energies' basis on other atoms.", "energies": "Single points on those structures, each with a search for lower electronic states, in x2c-TZVPPall (quadruple zeta from K on) with added diffuse functions, and with no counterpoise correction. Open shells are unrestricted, and so is a singlet where that lowers it. Each species has the spin that is lowest in ωB97M-V, which is the main method, and a saddle has the molecule's. ωB97M(2) is a double hybrid, which can fail badly for a partly filled d shell.", "CCSD(T)": "On restricted Hartree–Fock orbitals, in x2c-TZVPPall, plus MP2's change on going to x2c-QZVPPall with added diffuse functions. Hf to Hg instead have cc-pwCVTZ-PP and cc-pwCVQZ-PP, with core potentials. The valence is correlated, with any shells just under it. It isn't extrapolated to a complete basis.", "plane_waves": "Four functionals that are used on metals' surfaces are shown for comparison, and enter no rate. They are PAW single points on the same structures and spins, with 10 Å or more between periodic images, and cutoffs centred on 510 or 570 eV. RPBE has no dispersion, and optB88-vdW is close kin to rev-vdW-DF2, so their agreement shows little.", "thermal_terms": "An ideal gas of rigid rotors with unscaled harmonic vibrations, in one conformer. The entropy of modes under about 100 cm⁻¹ is damped by Grimme's formula. All the methods share these terms, and the spin–orbit shift.", "charges_and_bond_orders": "Intrinsic charges come from the DFT code's own form of intrinsic atomic orbitals, and bond orders are Wiberg–Mayer indices in similar orbitals.", "rates": "A channel with a saddle has transition-state theory's rate, with no tunnelling. One without is a rough ceiling, as no path was calculated: the equilibrium constant, times the rate at which its products would rejoin at every collision of hard spheres 5 Å across. That ceiling and kT/h cap every channel. A barrier to rejoining, a change of spin or the need to line up can make the real rate lower by powers of ten. Each is then slowed to 100 Pa of N2 by Lindemann and Hinshelwood's formula, with strong collisions and harmonic states. They're forward rates alone, and an error of 10 kJ/mol changes one 8-fold at 300 °C. The shared entropies' error can be tenfold too, and isn't in the spread."}, "check_against_measurements": "On 36 measured main-group bond enthalpies (nearly all to H, halogens or alkyls, and none of them to Ga or In), ωB97M-V is off by a mean of 10 kJ/mol (3.1%), and passes the marks that were set beforehand. A check on 9 measured activation energies (of β-hydride elimination from alkyls of B, Al and Ga, and of the decay of SiH4, Si2H6 and GeH4) missed its marks, as only 5 gave a saddle in PBE0. With ωB97M-V added for such saddles, 9 of the same cases give one, and ωB97M-V is off by a mean of 10 kJ/mol (6.3%), and most on Si2H6, whose saddle lies under its products. Its changes between like molecules are 83% off, and too few are clear for a verdict. Against 5 measured rates of silanes' and aluminium alkyls' eliminations at high pressure, the rates were off by a mean factor of 18.1 in ωB97M-V, 19.8 in PBE0-D3(BJ) and 86.0 in r²SCAN-D4. As free-energy barriers, in ωB97M-V, 8 differences between them of over 0.2 eV (0.68 on average) were 29% off, and 100% had the right sign. So ωB97M-V missed our pass mark (tenfold, with differences under 50% off and 85% right in sign). No transition metal's rate was checked, nor the slowing at low pressure.", "searched": {"starts_of_the_molecule": 16, "channels_ranked_by_the_learned_potential": 7, "saddles_sought": 2, "saddles_that_it_found": 2}, "doubts": ["Some of these results are doubtful; see the notes after them."], "channels": [{"reaction": "SiI3N(CH3)2 → SiI2N(CH3)2 + I", "how": "a covalent bond breaks", "products_less_the_molecule": {"enthalpy_at_298_K_kJ_per_mol": {"ωB97M-V": 277.6, "PBE0-D3(BJ)": 276.3, "r²SCAN-D4": 265.3, "ωB97M(2)": 289.2, "CCSD(T)": 285.7}, "agreement": "They agree on its sign, and span 24 kJ/mol, or 9% of ωB97M-V's.", "the_same_in_plane_waves": {"rev-vdW-DF2": 261.9, "r²SCAN+rVV10": 268.7, "optB88-vdW": 259.1, "RPBE": 229.6}, "spin–orbit_shift_within_those_kJ_per_mol (self-consistent two-component PBE0's)": -31.7, "PBE0-D3(BJ)_entropy_at_298_K_and_1_bar_J_per_mol_K": 145}, "ceiling_on_the_forward_rate_at_300_°C": {"log10_per_s_in_100_Pa_of_N2": {"ωB97M-V": -8.0, "PBE0-D3(BJ)": -7.9, "r²SCAN-D4": -6.9, "ωB97M(2)": -9.1, "CCSD(T)": -8.7}, "in_ωB97M-V": {"at_high_pressure": {"log10_per_s": -8.0, "Arrhenius_energy_kJ_per_mol": 278, "log10_of_the_prefactor_per_s": 17.4}, "log10_of_the_share_of_10_Pa_of_this_reactant_that_this_step_alone_would_split_at_equilibrium": -6.8}}}, {"reaction": "SiI3N(CH3)2 → SiI3NCH3 + CH3", "how": "a covalent bond breaks", "products_less_the_molecule": {"enthalpy_at_298_K_kJ_per_mol": {"ωB97M-V": 359.8, "PBE0-D3(BJ)": 347.2, "r²SCAN-D4": 315.3, "ωB97M(2)": 367.2, "CCSD(T)": 360.8}, "agreement": "They agree on its sign, and span 52 kJ/mol, or 14% of ωB97M-V's.", "the_same_in_plane_waves": {"rev-vdW-DF2": 341.4, "r²SCAN+rVV10": 318.5, "optB88-vdW": 333.2, "RPBE": 293.5}, "spin–orbit_shift_within_those_kJ_per_mol (self-consistent two-component PBE0's)": -0.3, "PBE0-D3(BJ)_entropy_at_298_K_and_1_bar_J_per_mol_K": 179}, "ceiling_on_the_forward_rate_at_300_°C": {"log10_per_s_in_100_Pa_of_N2": {"ωB97M-V": -13.4, "PBE0-D3(BJ)": -12.2, "r²SCAN-D4": -9.3, "ωB97M(2)": -14.1, "CCSD(T)": -13.5}, "in_ωB97M-V": {"at_high_pressure": {"log10_per_s": -13.4, "Arrhenius_energy_kJ_per_mol": 359, "log10_of_the_prefactor_per_s": 19.4}, "log10_of_the_share_of_10_Pa_of_this_reactant_that_this_step_alone_would_split_at_equilibrium": -9.7}}}, {"reaction": "SiI3N(CH3)2 → SiIN(CH3)2 + I2", "how": "I and I join and leave the same Si", "products_less_the_molecule": {"enthalpy_at_298_K_kJ_per_mol": {"ωB97M-V": 260.4, "PBE0-D3(BJ)": 275.1, "r²SCAN-D4": 273.2, "ωB97M(2)": 268.0, "CCSD(T)": 268.4}, "agreement": "They agree on its sign, and span 15 kJ/mol, or 6% of ωB97M-V's.", "the_same_in_plane_waves": {"rev-vdW-DF2": 235.4, "r²SCAN+rVV10": 275.9, "optB88-vdW": 234.1, "RPBE": 207.1}, "spin–orbit_shift_within_those_kJ_per_mol (self-consistent two-component PBE0's)": -3.0, "PBE0-D3(BJ)_entropy_at_298_K_and_1_bar_J_per_mol_K": 157}, "saddle": {"notes": "It's the lowest of 16 tries with the learned potential, refined in PBE0-D3(BJ). It was followed downhill to both sides in PBE0-D3(BJ).", "over_the_molecule": {"enthalpy_at_298_K_kJ_per_mol": {"ωB97M-V": 282.5, "PBE0-D3(BJ)": 256.1, "r²SCAN-D4": 235.1, "ωB97M(2)": 282.7, "CCSD(T)": 273.3}, "agreement": "They agree on its sign, and span 48 kJ/mol, or 17% of ωB97M-V's.", "the_same_in_plane_waves": {"rev-vdW-DF2": 216.4, "r²SCAN+rVV10": 235.2, "optB88-vdW": 213.2, "RPBE": 217.0}, "spin–orbit_shift_within_those_kJ_per_mol (self-consistent two-component PBE0's)": -11.7, "PBE0-D3(BJ)_entropy_at_298_K_and_1_bar_J_per_mol_K": 8}, "in_PBE0-D3(BJ)": {"imaginary_wavenumber_cm⁻¹": 216, "breaking": [{"bond": "Si–I", "length_Å": 3.821, "PBE0_order": 0.22}, {"bond": "Si–I", "length_Å": 2.399, "PBE0_order": 1.06}], "forming": [{"bond": "I–I", "length_Å": 3.678, "PBE0_order": 0.17}], "atoms_Å": "C 0.000 0.000 0.000; H 0.244 0.731 0.769; H -0.949 0.283 -0.464; H -0.102 -0.979 0.477; N 1.041 -0.063 -1.010; C 0.761 -1.021 -2.058; H -0.221 -0.825 -2.494; H 0.776 -2.029 -1.625; H 1.512 -0.975 -2.844; Si 2.504 0.737 -0.822; I 4.229 0.153 -2.401; I 3.225 1.004 1.451; I 2.711 -2.610 1.009"}}, "forward_rate_at_300_°C": {"log10_per_s_in_100_Pa_of_N2": {"ωB97M-V": -12.4, "PBE0-D3(BJ)": -10.0, "r²SCAN-D4": -8.1, "ωB97M(2)": -12.4, "CCSD(T)": -11.6}, "in_ωB97M-V": {"at_high_pressure": {"log10_per_s": -12.4, "Arrhenius_energy_kJ_per_mol": 284, "log10_of_the_prefactor_per_s": 13.4}, "log10_of_the_share_of_10_Pa_of_this_reactant_that_this_step_alone_would_split_at_equilibrium": -5.6}}}, {"reaction": "SiI3N(CH3)2 → CH3NCH2 + SiHI3", "how": "H moves from C to Si through a ring of 4 atoms, and the bond between that Si and N breaks", "products_less_the_molecule": {"enthalpy_at_298_K_kJ_per_mol": {"ωB97M-V": 165.2, "PBE0-D3(BJ)": 172.5, "r²SCAN-D4": 163.0, "ωB97M(2)": 166.6, "CCSD(T)": 163.2}, "agreement": "They agree on its sign, and span 10 kJ/mol, or 6% of ωB97M-V's.", "the_same_in_plane_waves": {"rev-vdW-DF2": 151.6, "r²SCAN+rVV10": 167.9, "optB88-vdW": 150.9, "RPBE": 107.1}, "spin–orbit_shift_within_those_kJ_per_mol (self-consistent two-component PBE0's)": 0.1, "PBE0-D3(BJ)_entropy_at_298_K_and_1_bar_J_per_mol_K": 166}, "saddle": {"notes": "It's the lowest of 16 tries with the learned potential, refined in PBE0-D3(BJ). Only the potential's own saddle, which lies close by, was followed downhill to both sides.", "over_the_molecule": {"enthalpy_at_298_K_kJ_per_mol": {"ωB97M-V": 298.3, "PBE0-D3(BJ)": 285.0, "r²SCAN-D4": 276.3, "ωB97M(2)": 301.9, "CCSD(T)": 298.1}, "agreement": "They agree on its sign, and span 26 kJ/mol, or 9% of ωB97M-V's.", "the_same_in_plane_waves": {"rev-vdW-DF2": 259.0, "r²SCAN+rVV10": 276.0, "optB88-vdW": 260.9, "RPBE": 260.5}, "spin–orbit_shift_within_those_kJ_per_mol (self-consistent two-component PBE0's)": -1.6, "PBE0-D3(BJ)_entropy_at_298_K_and_1_bar_J_per_mol_K": -1}, "in_PBE0-D3(BJ)": {"imaginary_wavenumber_cm⁻¹": 845, "breaking": [{"bond": "C–H", "length_Å": 1.824, "PBE0_order": 0.23}, {"bond": "Si–N", "length_Å": 1.812, "PBE0_order": 0.63}], "forming": [{"bond": "Si–H", "length_Å": 1.625, "PBE0_order": 0.53}], "atoms_Å": "C 0.000 0.000 0.000; H 0.524 0.945 0.135; H -0.664 0.068 -0.865; H -0.601 -0.191 0.890; N 0.941 -1.077 -0.200; C 0.893 -1.911 -1.218; H 0.220 -1.705 -2.054; H 1.251 -2.930 -1.117; H 2.701 -1.750 -1.389; Si 2.727 -1.104 0.102; I 3.676 0.845 -1.094; I 2.657 -0.069 2.427; I 3.797 -3.256 0.783"}}, "forward_rate_at_300_°C": {"log10_per_s_in_100_Pa_of_N2": {"ωB97M-V": -14.1, "PBE0-D3(BJ)": -12.9, "r²SCAN-D4": -12.1, "ωB97M(2)": -14.5, "CCSD(T)": -14.1}, "in_ωB97M-V": {"at_high_pressure": {"log10_per_s": -14.1, "Arrhenius_energy_kJ_per_mol": 303, "log10_of_the_prefactor_per_s": 13.4}, "log10_of_the_share_of_10_Pa_of_this_reactant_that_this_step_alone_would_split_at_equilibrium": -1.1}}}], "these_channels_together": {"conditions": "10 Pa of the vapour in 100 Pa of N2. In ωB97M-V at 300 °C the fastest is SiI3N(CH3)2 → SiI2N(CH3)2 + I, which has only a ceiling. It's for single molecules, with no oligomer counted.", "fastest_of_them_at_300_°C": "the same in every method", "log10_of_the_ceiling_on_the_forward_rate_per_s": {"100 °C": {"ωB97M-V": -21.6, "PBE0-D3(BJ)": -21.4, "r²SCAN-D4": -19.7, "ωB97M(2)": -23.2, "CCSD(T)": -22.7}, "200 °C": {"ωB97M-V": -13.4, "PBE0-D3(BJ)": -13.2, "r²SCAN-D4": -11.9, "ωB97M(2)": -14.6, "CCSD(T)": -14.2}, "300 °C": {"ωB97M-V": -8.0, "PBE0-D3(BJ)": -7.9, "r²SCAN-D4": -6.8, "ωB97M(2)": -9.1, "CCSD(T)": -8.7}, "400 °C": {"ωB97M-V": -4.2, "PBE0-D3(BJ)": -4.1, "r²SCAN-D4": -3.3, "ωB97M(2)": -5.1, "CCSD(T)": -4.9}}, "spread_across_methods_in_powers_of_ten": {"100 °C": 3.5, "200 °C": 2.7, "300 °C": 2.2, "400 °C": 1.9}, "°C_at_which_the_ceiling_on_the_forward_rate_reaches_0.01_per_s": {"ωB97M-V": 480, "PBE0-D3(BJ)": 475, "r²SCAN-D4": 445, "ωB97M(2)": 510, "CCSD(T)": 500}, "°C_at_which_SiI3N(CH3)2 → SiI2N(CH3)2 + I_alone_would_split_1%_of_10_Pa_of_its_reactant_at_equilibrium": {"ωB97M-V": 640, "PBE0-D3(BJ)": 640, "r²SCAN-D4": 600, "ωB97M(2)": 680, "CCSD(T)": 670}}, "species": [{"species": "SiI3N(CH3)2", "spin_in_ωB97M-V": "singlet", "in_PBE0-D3(BJ)": {"bond_lengths_Å": {"C–H": [1.09, 1.1], "C–N": [1.45], "Si–N": [1.7], "Si–I": [2.44, 2.46]}, "dipole_moment_D": 2.24, "highest_filled_level_eV": -7.1, "orbital_gap_eV": 5.29, "zero_point_energy_kJ_per_mol": 226.4, "entropy_at_298_K_J_per_mol_K": 464, "atoms_Å": "C 0.000 0.000 0.000; H 0.160 0.657 0.854; H -0.141 0.620 -0.894; H -0.920 -0.565 0.175; N 1.107 -0.923 -0.157; C 0.897 -1.856 -1.246; H 0.804 -1.341 -2.210; H -0.023 -2.420 -1.069; H 1.720 -2.567 -1.313; Si 2.682 -0.470 0.295; I 3.698 1.071 -1.329; I 2.639 0.644 2.461; I 4.101 -2.444 0.450"}}, {"species": "SiI2N(CH3)2", "spin_in_ωB97M-V": "doublet", "in_PBE0-D3(BJ)": {"bond_lengths_Å": {"C–H": [1.09], "C–N": [1.45], "Si–N": [1.71], "Si–I": [2.48]}, "atoms_Å": "C 0.000 0.000 0.000; H -0.413 0.842 0.566; H -0.357 0.062 -1.026; H 1.091 0.100 -0.012; N -0.370 -1.262 0.602; C 0.069 -1.381 1.976; H -0.335 -0.568 2.589; H -0.246 -2.329 2.407; H 1.162 -1.334 2.024; Si -1.461 -2.376 -0.103; I -0.911 -4.667 0.680; I -1.274 -2.261 -2.571"}}, {"species": "I", "spin_in_ωB97M-V": "doublet"}, {"species": "CH3", "spin_in_ωB97M-V": "doublet", "in_PBE0-D3(BJ)": {"bond_lengths_Å": {"C–H": [1.08]}, "atoms_Å": "C 0.000 0.000 0.000; H 0.208 0.568 0.894; H -0.318 -1.029 0.076; H 0.110 0.460 -0.970"}}, {"species": "SiI3NCH3", "spin_in_ωB97M-V": "doublet", "in_PBE0-D3(BJ)": {"bond_lengths_Å": {"C–H": [1.1], "C–N": [1.42], "Si–N": [1.71], "Si–I": [2.43, 2.45]}, "atoms_Å": "C 0.000 0.000 0.000; H -0.909 0.574 0.228; H 0.585 0.541 -0.752; H 0.556 -0.031 0.946; N -0.385 -1.318 -0.344; Si -0.104 -2.113 -1.833; I 1.136 -0.799 -3.482; I 1.150 -4.117 -1.282; I -2.303 -2.654 -2.710"}}, {"species": "SiIN(CH3)2", "spin_in_ωB97M-V": "singlet", "in_PBE0-D3(BJ)": {"bond_lengths_Å": {"C–H": [1.09], "C–N": [1.45], "Si–N": [1.71], "Si–I": [2.52]}, "atoms_Å": "C 0.000 0.000 0.000; H -0.907 -0.397 -0.468; H 0.665 0.366 -0.778; H 0.492 -0.824 0.528; N -0.335 1.059 0.925; C -1.230 0.604 1.976; H -1.470 1.426 2.654; H -0.766 -0.198 2.559; H -2.165 0.224 1.552; Si 0.109 2.707 1.023; I 1.636 3.011 -0.958"}}, {"species": "I2", "spin_in_ωB97M-V": "singlet", "in_PBE0-D3(BJ)": {"bond_lengths_Å": {"I–I": [2.65]}, "atoms_Å": "I 0.000 0.000 0.000; I 1.816 1.906 -0.337"}}, {"species": "CH3NCH2", "spin_in_ωB97M-V": "singlet", "in_PBE0-D3(BJ)": {"bond_lengths_Å": {"C–H": [1.09, 1.1], "C–N": [1.26, 1.44]}, "atoms_Å": "C 0.000 0.000 0.000; H 0.490 0.944 -0.275; H -1.029 0.052 0.350; N 0.572 -1.117 -0.072; C 1.933 -1.149 -0.540; H 2.561 -1.608 0.227; H 1.991 -1.792 -1.421; H 2.336 -0.158 -0.790"}}, {"species": "SiHI3", "spin_in_ωB97M-V": "singlet", "in_PBE0-D3(BJ)": {"bond_lengths_Å": {"Si–I": [2.43], "Si–H": [1.48]}, "atoms_Å": "I 0.000 0.000 0.000; Si 0.171 -0.754 -2.301; H -1.194 -0.923 -2.834; I 1.308 -2.896 -2.416; I 1.318 0.900 -3.658"}}], "relaxed_again_in_plane_waves": {"method": "From the same search, relaxed in rev-vdW-DF2 with the spin held, and with vibrations by finite differences. Its entropy is harmonic, at 1 bar, with softer modes raised to 50 cm⁻¹.", "species": [{"species": "SiI3N(CH3)2", "in_rev-vdW-DF2": {"spin": "singlet", "entropy_at_298_K_J_per_mol_K": 482, "wavenumbers_cm⁻¹_(imaginary_as_negative)": "30 57 66 81 107 120 182 194 208 262 280 383 396 443 677 968 1051 1080 1124 1138 1261 1396 1422 1430 1441 1446 1467 2892 2895 2954 2960 3032 3032"}}]}, "notes_on_the_results": {"doubts": ["The DFT code warned of the saddle of SiI3N(CH3)2 → SiIN(CH3)2 + I2 in ωB97M-V (changed spin), so that method's value is less sure.", "The DFT code warned of the saddle of SiI3N(CH3)2 → SiIN(CH3)2 + I2 in ωB97M(2) (changed spin), so that method's value is less sure.", "The DFT code warned of the saddle of SiI3N(CH3)2 → SiIN(CH3)2 + I2 in r²SCAN-D4 (changed spin), so that method's value is less sure.", "In PBE0-D3(BJ), SiI3NCH3 keeps 1 stray imaginary mode, of up to 52i cm⁻¹, which pushing the atoms that way didn't remove."]}, "run_times": ["search over shapes, conformers and spins, with the learned potential OrbMol-v2, 8 runs (2 to 13 atoms): 8 to 47 s each on 4 vCPUs (AMD EPYC, Intel Xeon).", "rev-vdW-DF2 relaxations and vibrations in plane waves, in the DFT code (13 atoms): 885 s on 8 vCPUs (AMD EPYC).", "single points in four functionals in plane waves, in the DFT code, 12 runs (1 to 13 atoms): 67 to 630 s each on 8 vCPUs (AMD EPYC).", "PBE0-D3(BJ) relaxations and vibrations, in the DFT code, 3 runs (9 to 13 atoms): 367 to 835 s each on 8 vCPUs (AMD EPYC).", "single points in four functionals, with PBE0's charges and bond orders, in the DFT code, 5 runs (9 to 13 atoms): 86 to 492 s each on 8 vCPUs (AMD EPYC).", "survey of the ways to fall apart, with the learned potential OrbMol-v2 (13 atoms): 29 s on 4 vCPUs (AMD EPYC).", "PBE0 single points without and with spin–orbit coupling, in the DFT code, 3 runs (13 atoms): 17 to 223 s each on 8 vCPUs (AMD EPYC).", "CCSD(T) in a triple-zeta basis, and MP2 in a quadruple-zeta one, in the DFT code, 3 runs (13 atoms): 155 to 262 s each on 32 vCPUs (AMD EPYC).", "PBE0 single points without and with spin–orbit coupling, in the DFT code, 8 runs (1 to 12 atoms): 3 to 169 s each on 4 vCPUs (AMD EPYC).", "CCSD(T) in a triple-zeta basis, and MP2 in a quadruple-zeta one, in the DFT code, 4 runs (5 to 12 atoms): 27 to 1,093 s each on 16 vCPUs (AMD EPYC).", "PBE0-D3(BJ) relaxations and vibrations, in the DFT code, 6 runs (1 to 11 atoms): 8 to 433 s each on 4 vCPUs (AMD EPYC).", "single points in four functionals, with PBE0's charges and bond orders, in the DFT code, 6 runs (1 to 11 atoms): 8 to 102 s each on 4 vCPUs (AMD EPYC).", "CCSD(T) in a triple-zeta basis, and MP2 in a quadruple-zeta one, in the DFT code, 2 runs (1 to 4 atoms): 4 to 5 s each on 4 vCPUs (AMD EPYC).", "search for a saddle point, with the learned potential OrbMol-v2, 2 runs (13 atoms): 114 to 119 s each on 4 vCPUs (Intel Xeon).", "CCSD(T) in a triple-zeta basis, and MP2 in a quadruple-zeta one, in the DFT code, 2 runs (2 to 8 atoms): 7 to 12 s each on 8 vCPUs (AMD EPYC).", "PBE0-D3(BJ) saddle search and vibrations, in the DFT code, 2 runs (13 atoms): 516 to 2,070 s each on 8 vCPUs (AMD EPYC)."]}